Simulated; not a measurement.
{"formula": "Rb4VF6", "space_group": "R-3c", "property": "orbital make-up of the electronic states", "method": {"name": "r²SCAN+U (U = 1 eV on V), with Löwdin's projections of the states", "program": "our DFT code", "known_error": "In our tests on eleven compounds of Cr to Ni, VASP's U, which acts on other orbitals than our DFT code's, gave the d states 1 to 9 points more of the valence edge, in one made the lowest empty state another band's, and moved the d states' centre up by up to 0.4 eV and the anion's p down by up to 0.6 in the five where those were compared, while another choice of orbitals often changes a share by 10 to 60% of itself."}, "notes": ["Our DFT code projects the states on free atoms' orbitals, made orthogonal by Löwdin's method, and our own script averages over energy, so counts and shares are approximate.", "A shell's centre is the mean energy of the middle 80% of its filled states, over all its element's atoms, and its marks are the means around their 10% and 90% points. Its count includes its share of the bonds, so a formally empty shell has one too.", "What a shell has below the lowest energy that is counted, as in the 2s bands of N, O and F, is left out, so its count can be short.", "Energies are from the valence-band top, and states are counted down to −12 eV, or −17 for Rb 4p. A shell may have gaps between its marks, so its centre is a mean and needn't be a level. Weight in a distant band can pull a mark far out, and the centre too.", "The U lowers the filled states of the shell that it acts on and raises the empty ones, so these figures depend on its size.", "The shares of the highest filled and the lowest empty state are means over any states that are degenerate with them. Those within 0.3 eV can differ, since a flatter band nearby can outweigh that state.", "These states are calculated without spin–orbit coupling, which would split Rb 4p.", "The remaining notes are on the crystal's structure and ground state.", "In our tests on five chlorides and bromides, the gap in r²SCAN with a U was up to 1.5 eV too narrow. We have tested no fluoride, whose gap may be several eV too narrow.", "r²SCAN+U can choose the wrong magnetic order, or give one to a crystal that really has none."], "caution": "Some of these results are doubtful; see the notes after them.", "structure": {"cell": {"a": 10.486, "c": 13.283}, "sites": [["Rb", "6a", 0, 0, 0.25], ["Rb", "18e", 0.3646, 0, 0.25], ["V", "6b", 0, 0, 0], ["F", "36f", 0.0207, 0.1734, 0.408]], "relaxed_in": "r²SCAN+U (U = 1 eV on V)", "starting_structure": "a calculated one from the Alexandria database"}, "values": {"filled_shells": {"Rb 4p": {"electrons_per_atom": 6.0, "centre_eV": -11.87, "lower_mark_eV": -12.2, "upper_mark_eV": -11.6}, "V 3d": {"electrons_per_atom": 3.4, "centre_eV": -0.76, "lower_mark_eV": -5.8, "upper_mark_eV": 0.0}, "F 2p": {"electrons_per_atom": 5.7, "centre_eV": -5.41, "lower_mark_eV": -6.1, "upper_mark_eV": -4.9}}, "shares_within_0.3_eV_of_the_valence_band_top_percent": {"V 3d": 90, "F 2p": 9, "the rest": 1}, "shares_within_0.3_eV_of_the_conduction_band_bottom_percent": {"F 2p": 2, "the rest": 98}, "shares_of_the_highest_filled_state_percent": {"V 3d": 91, "F 2p": 9, "the rest": 1}, "shares_of_the_lowest_empty_state_percent": {"F 2p": 1, "the rest": 99}}, "ground_state": {"method": "r²SCAN+U", "program": "our DFT code", "energy_above_hull_meV_per_atom": 14, "magnetic_order": "antiferromagnetic", "kind_of_order_is_decided_in_this_method": false}, "notes_on_the_results": {"notes": ["The highest energy at which Rb 4p holds most of the states is −11.52 eV, and the next band begins 4.90 eV above that.", "The rest of the states lies in shells that aren't named, such as most elements' outer s, or in no orbital, as between the atoms. At the conduction-band bottom it is so large that the named shells are a poor description. Most metals' empty p shells aren't projected on, so their neighbours' counts and shares take in part of that weight.", "The remaining notes are on the crystal's structure and ground state.", "The magnetic order is undecided, since the lowest states are too close to rank with confidence.", "The gap depends on the order: in r²SCAN+U and on the same k-points, another state, with a net moment of 3.0 μB per formula unit, has a gap that is 0.05 eV narrower."]}, "run_times": {"this_property": ["Our DFT code, r²SCAN+U single point with density of states (22 atoms, 4×4×4 k-mesh, 8×8×8 k-mesh for the density of states, spin-polarised): 1.9 min on 16 vCPUs (Intel Xeon)."]}}